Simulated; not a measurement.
{"formula": "Na3Ce3ThS8", "space_group": "R-3m", "property": "magnetic ground state among collinear orders", "method": {"name": "r²SCAN+rVV10", "program": "dft", "known_error": "On compounds of Ce, Yb and the actinides in our tests, it told rightly whether a magnet has a net moment or is an antiferromagnet in 29 of 41, and gave moments to 30 of 43 that have no magnetic order. Its competing phases and elements may have used any of our builds. Put on one zero, their energies agreed within 0.13 meV per atom in nine of ten, but about one magnetic run in fifty ended in another state."}, "notes": ["The moments are spins alone, and a site's is that within a sphere whose radius is about 0.4 of its atom's shortest bond.", "The values with spin–orbit coupling rest on a further run, with no atom moved and the spins started along c. All the others leave it out. A small change in Ce's spin doesn't show that the coupling matters little.", "r²SCAN leaves the 4f electron of trivalent Ce at the Fermi level, which can make an insulator a metal. A partly filled 4f shell has several states in r²SCAN, and a calculation can end in one that is up to 0.1 eV per atom above the lowest.", "The moment on Ce is the spin alone, without the orbital moment, which opposes the spin and is usually larger."], "caution": "Some of these results are doubtful; see the notes after them.", "structure": {"cell": {"a": 8.36, "c": 19.465}, "sites": [["Na", "9d", 0.5, 0, 0.5], ["Ce", "9e", 0.5, 0, 0], ["Th", "3a", 0, 0, 0], ["S", "6c", 0, 0, 0.2546], ["S", "18h", 0.162, 0.838, 0.0769]], "relaxed_in": "r²SCAN+rVV10", "starting_structure": "a calculated one from the Alexandria database"}, "values": {"magnetic_order": "ferrimagnetic", "kind_of_order_is_decided_in_this_method": false, "net_moment_μB_per_formula_unit": 1.0, "magnetisation_T": 0.03, "site_moments_μB": {"Ce": [0.99, -0.99]}, "with_spin_orbit": {"sizes_of_spin_moments_μB": {"Ce": 0.98}, "net_spin_moment_μB_per_formula_unit": 0.99}, "without_it_on_the_same_k_points": {"sizes_of_spin_moments_μB": {"Ce": 0.99}, "net_spin_moment_μB_per_formula_unit": 1.0}, "list_of_orders": [{"order": "spins opposed in 2/3 of the Ce–Ce pairs at 4.18 Å, 2/3 at 6.92 Å and 1/3 at 7.24 Å", "energy_meV_per_magnetic_atom": -64}, {"order": "spins opposed in 2/3 of the Ce–Ce pairs at 4.18 Å, 1/3 at 6.92 Å and 1/3 at 7.24 Å", "energy_meV_per_magnetic_atom": -64}, {"order": "the ground state's order (spins opposed in 2/3 of the Ce–Ce pairs at 4.18 Å, 2/3 at 6.92 Å and 2/3 at 7.24 Å)", "energy_meV_per_magnetic_atom": -64}, {"order": "spins opposed in 2/3 of the Ce–Ce pairs at 4.18 Å, 1/3 at 6.92 Å and 2/3 at 7.24 Å", "energy_meV_per_magnetic_atom": -64}, {"order": "parallel spins", "energy_meV_per_magnetic_atom": 0}]}, "ground_state": {"method": "r²SCAN+rVV10", "program": "dft", "energy_above_hull_meV_per_atom": 43}, "notes_on_the_results": {"notes": ["By their coarse meshes of k-points, the list's energies can be several meV off.", "The magnetic order is undecided, since the lowest states are too close to rank with confidence. One of them has opposed spins and no net moment, and the values are for another. Spins are opposed in 2/3 of the Ce–Ce pairs at 4.18 Å.", "No state is clearly lower than this one, of those found from seven collinear starts. The list's distances and energies, per Ce, are from rougher runs with fewer k-points, on the structure relaxed from parallel spins. With the full k-points, and relaxed only where that promised a gain, this state lies 64 meV per Ce below parallel spins. Relaxing this order promised next to no gain, so its structure is the one to which the parallel start relaxed. The list leaves out further states, from 0.0 up.", "In our runs on such 4f spins, the parallel order and the best opposed one mostly lie within a few meV, so a difference this large probably comes from another filling of the 4f orbitals. So the order is in doubt.", "Beside the open 4f shell of trivalent Ce, the gap in r²SCAN+rVV10 usually opens at the 4f levels, and one of this size was typically a third of HSE06's in our tests."]}}